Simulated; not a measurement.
{"material": "CoAl(110) on Nb₂C(01−11) (anti-CdI₂ structure)", "family": "metal films on conducting carbides and nitrides", "design": {"metal": "CoAl(110)", "substrate": "Nb2C(01-11)"}, "interface": "CoAl(110) on Nb₂C(01−11) (anti-CdI₂ structure)", "metal_structure": "caesium chloride", "model": "A clean film on a clean face, at 0 K. It is strained to a common cell with at least six of its atoms to a layer, and never to a smaller one or a multiple of that, even where the two lattices match, so it usually meets the face at many different sites. The work of adhesion is the work to part them, or twice the metal's surface energy if that is less. The contact angle follows from it by the Young–Dupré equation.", "method": "r²SCAN+rVV10 with PAW at 450 eV, in the DFT code. The learned potential PET-MAD searched for the face's reconstruction and the film's placing, and DFT relaxed the lowest that it found, with the ceramic's lower half held and the film's outer layers rigid. There is no dipole correction. Each material's crystal and surface energy, and an insulator's band edges, were calculated once beforehand, and aren't among this design's timed runs.", "check_against_measurements": {"summary": "The work of adhesion was compared with published wetting, mostly read at second hand (Samsonov 1980, Xiao 1996, Nicholas 1998, Frage 2002, and others). Nearly all is of liquid drops, whose works were divided by 0.78, the median ratio of the liquids' measured tensions to the calculated surface energies. Only six pairs on these crystals were scored, too few for a verdict. Changes between Ag, Cu, Co and Ni on TiN were 0.89 J/m² off, against 1.68 for predicting none. The one change of substrate was 2.7 J/m² off, against a single doubtful angle for Co on ZrN, so the least change is supported only for a change of metal. On TiN and TiC, Ag, Cu, Co and Sn came out 0.5 to 1.2 J/m² too high. Pairs that reacted in the laboratory or were disputed were left out, though some are allowed here, such as Co on TiC. The angle was not scored, and the height is unchecked. Those six are all on the rock salt structure. Two that were found later, Cu on Mo₂C and Ag on Ti₂SnC, were missed by 0.1 and 0.2 J/m². The second was calculated to wet fully, so its value is just twice silver's surface energy. The other structures are unchecked, as are films of Sb, Bi and compounds.", "properties": {"work of adhesion": {"bar": "missed, with an error in a change of 1.30 J/m² where at most 0.45 was allowed, on 4 independent changes where 8 were needed", "least_change_taken_as_resolved": "1.5 J/m²"}}}, "warnings": ["The film is perfectly ordered, and none of its elements is let gather at a face. Its contact angle is only formal."], "work_of_adhesion_J_per_m2": 3.56, "work_to_part_J_per_m2": 3.56, "work_to_part_before_sides_relax_J_per_m2": 4.01, "work_to_part_by_PET_MAD_J_per_m2": 3.05, "given_back_as_sides_relax_J_per_m2": {"film": 0.24, "ceramic": 0.21}, "contact_angle_degrees": 71, "metal_surface_energy_J_per_m2": 2.67, "ceramic_surface_energy_mean_of_both_faces_J_per_m2": 2.74, "first_layer_above_highest_ceramic_atom_angstrom": 2.02, "first_layer_to_nearest_ceramic_atom": {"Al–Nb": {"least_angstrom": 2.72, "mean_angstrom": 2.76, "film_atoms": 8, "film_atoms_near_the_least": 8, "near_means_within_angstrom": 0.35}, "Al–C": {"least_angstrom": 2.22, "mean_angstrom": 3.01, "film_atoms": 8, "film_atoms_near_the_least": 2, "near_means_within_angstrom": 0.35}, "Co–Nb": {"least_angstrom": 2.3, "mean_angstrom": 2.53, "film_atoms": 8, "film_atoms_near_the_least": 6, "near_means_within_angstrom": 0.35}, "Co–C": {"least_angstrom": 2.31, "mean_angstrom": 2.82, "film_atoms": 8, "film_atoms_near_the_least": 3, "near_means_within_angstrom": 0.35}}, "in_the_top_angstrom_of_a_cell_of_the_bare_face": "1 C and 2 Nb", "area_angstrom2": 88.5, "film_principal_strains": [0.0046, -0.0191], "angle_as_laid_between_film_shortest_in_plane_bond_and_face_shortest_repeat_degrees": 35.9, "k_mesh": [3, 3, 1], "crystals": ["Nb₂C is indexed in P-3m1, with a = 3.127 Å, c = 4.972 Å, as DFT relaxed it. It started from the Materials Project's entry mp-2318, which PET-MAD relaxed first.", "CoAl is indexed in Pm-3m, with a = 2.818 Å, as DFT relaxed it. It started from the Materials Project's entry mp-284, which PET-MAD relaxed first."], "structure_relaxed_by_PET_MAD": {"cell_angstrom": [[-7.817, -5.661, 0.0], [7.817, -5.661, 0.0], [0.0, 0.0, 26.571]], "elements": ["Nb", "Nb", "Nb", "Nb", "Nb", "C", "C", "C", "C", "C", "Nb", "Nb", "Nb", "Nb", "Nb", "Nb", "Nb", "Nb", "Nb", "Nb", "C", "C", "C", "C", "C", "Nb", "Nb", "Nb", "Nb", "Nb", "Nb", "Nb", "Nb", "Nb", "Nb", "C", "C", "C", "C", "C", "Nb", "Nb", "Nb", "Nb", "Nb", "Nb", "Nb", "Nb", "Nb", "Nb", "C", "C", "C", "C", "C", "Nb", "Nb", "Nb", "Nb", "Nb", "Al", "Al", "Al", "Al", "Al", "Al", "Al", "Al", "Co", "Co", "Co", "Co", "Co", "Co", "Co", "Co", "Al", "Al", "Al", "Al", "Al", "Al", "Al", "Al", "Co", "Co", "Co", "Co", "Co", "Co", "Co", "Co", "Al", "Al", "Al", "Al", "Al", "Al", "Al", "Al", "Co", "Co", "Co", "Co", "Co", "Co", "Co", "Co", "Al", "Al", "Al", "Al", "Al", "Al", "Al", "Al", "Co", "Co", "Co", "Co", "Co", "Co", "Co", "Co"], "positions_angstrom": [[-3.127, -4.595, 5.521], [-0.0, -4.595, 5.521], [3.126, -4.595, 5.521], [-6.254, -4.595, 5.521], [6.253, -4.595, 5.521], [3.127, -8.785, 5.5], [-1.564, -3.123, 5.5], [1.563, -3.123, 5.5], [-0.0, -8.785, 5.5], [-3.127, -8.785, 5.5], [4.691, -7.304, 5.826], [0.0, -1.643, 5.826], [-4.69, -7.304, 5.826], [1.564, -7.304, 5.826], [-1.563, -7.304, 5.826], [3.127, -8.972, 7.8], [-1.563, -3.311, 7.8], [1.564, -3.311, 7.8], [0.0, -8.972, 7.8], [-3.126, -8.972, 7.8], [4.69, -7.437, 7.972], [0.0, -1.775, 7.972], [-4.69, -7.437, 7.972], [1.564, -7.437, 7.972], [-1.563, -7.437, 7.972], [3.127, -5.909, 8.168], [6.254, -5.909, 8.168], [-6.254, -5.909, 8.168], [0.0, -5.909, 8.168], [-3.127, -5.909, 8.168], [4.665, -7.645, 10.174], [-0.021, -1.999, 10.15], [-4.69, -7.667, 10.17], [1.589, -7.644, 10.174], [-1.54, -7.66, 10.151], [3.126, -6.128, 10.426], [6.236, -6.129, 10.374], [-6.264, -6.153, 10.365], [0.016, -6.128, 10.375], [-3.119, -6.154, 10.365], [-4.691, -4.647, 10.498], [-1.56, -4.631, 10.483], [1.58, -4.615, 10.522], [-0.008, -10.294, 10.482], [4.67, -4.616, 10.522], [3.127, -6.294, 12.792], [6.22, -6.302, 12.578], [-6.288, -6.303, 12.548], [0.032, -6.303, 12.58], [-3.096, -6.303, 12.548], [-4.694, -4.847, 12.811], [-1.576, -4.803, 12.748], [1.539, -4.741, 12.701], [0.008, -10.463, 12.745], [4.711, -4.742, 12.698], [-3.127, -3.317, 12.788], [-0.017, -3.274, 12.835], [3.125, -3.274, 13.016], [1.555, -8.976, 12.786], [-1.552, -8.934, 12.835], [-10.548, -10.271, 15.13], [-6.592, -7.516, 15.052], [-2.784, -7.513, 15.053], [-6.64, -13.054, 15.035], [-6.609, -10.341, 14.923], [-2.769, -10.343, 14.921], [1.173, -10.269, 15.128], [-2.738, -13.054, 15.038], [-4.688, -5.976, 14.796], [-8.617, -8.85, 15.116], [-4.687, -8.928, 15.339], [-0.762, -8.851, 15.116], [-8.658, -11.7, 14.999], [-4.688, -11.676, 15.299], [-0.716, -11.703, 14.994], [-4.687, -14.45, 15.032], [-4.689, -4.605, 17.027], [-8.588, -7.43, 17.063], [-4.689, -7.387, 17.094], [-0.788, -7.43, 17.064], [-8.591, -10.284, 17.059], [-4.688, -10.295, 17.184], [-0.787, -10.285, 17.057], [-4.689, -13.148, 17.107], [-2.742, -6.026, 17.085], [-6.651, -8.866, 17.094], [-2.725, -8.866, 17.094], [1.168, -8.849, 17.11], [-6.658, -11.689, 17.089], [-2.719, -11.69, 17.091], [-6.634, -6.027, 17.084], [-10.545, -8.849, 17.11], [-10.551, -10.275, 19.078], [-6.643, -7.444, 19.078], [-2.734, -7.444, 19.078], [-6.643, -13.106, 19.078], [-6.643, -10.275, 19.078], [-2.734, -10.275, 19.078], [1.175, -10.275, 19.078], [-2.734, -13.106, 19.078], [-4.688, -6.029, 19.078], [-8.597, -8.86, 19.078], [-4.688, -8.86, 19.078], [-0.78, -8.86, 19.078], [-8.597, -11.69, 19.078], [-4.688, -11.69, 19.078], [-0.78, -11.69, 19.078], [-4.688, -14.521, 19.078], [-4.688, -4.614, 21.071], [-8.597, -7.444, 21.071], [-4.688, -7.444, 21.071], [-0.78, -7.444, 21.071], [-8.597, -10.275, 21.071], [-4.688, -10.275, 21.071], [-0.78, -10.275, 21.071], [-4.688, -13.106, 21.071], [-2.734, -6.029, 21.071], [-6.643, -8.86, 21.071], [-2.734, -8.86, 21.071], [1.175, -8.86, 21.071], [-6.643, -11.69, 21.071], [-2.734, -11.69, 21.071], [-6.643, -6.029, 21.071], [-10.551, -8.86, 21.071]]}, "structure_relaxed_by_DFT": {"cell_angstrom": [[-7.817, -5.661, 0.0], [7.817, -5.661, 0.0], [0.0, 0.0, 26.571]], "elements": ["Nb", "Nb", "Nb", "Nb", "Nb", "C", "C", "C", "C", "C", "Nb", "Nb", "Nb", "Nb", "Nb", "Nb", "Nb", "Nb", "Nb", "Nb", "C", "C", "C", "C", "C", "Nb", "Nb", "Nb", "Nb", "Nb", "Nb", "Nb", "Nb", "Nb", "Nb", "C", "C", "C", "C", "C", "Nb", "Nb", "Nb", "Nb", "Nb", "Nb", "Nb", "Nb", "Nb", "Nb", "C", "C", "C", "C", "C", "Nb", "Nb", "Nb", "Nb", "Nb", "Al", "Al", "Al", "Al", "Al", "Al", "Al", "Al", "Co", "Co", "Co", "Co", "Co", "Co", "Co", "Co", "Al", "Al", "Al", "Al", "Al", "Al", "Al", "Al", "Co", "Co", "Co", "Co", "Co", "Co", "Co", "Co", "Al", "Al", "Al", "Al", "Al", "Al", "Al", "Al", "Co", "Co", "Co", "Co", "Co", "Co", "Co", "Co", "Al", "Al", "Al", "Al", "Al", "Al", "Al", "Al", "Co", "Co", "Co", "Co", "Co", "Co", "Co", "Co"], "positions_angstrom": [[-3.127, -4.595, 5.521], [-0.0, -4.595, 5.521], [3.126, -4.595, 5.521], [-6.254, -4.595, 5.521], [6.253, -4.595, 5.521], [3.127, -8.785, 5.5], [-1.564, -3.123, 5.5], [1.563, -3.123, 5.5], [-0.0, -8.785, 5.5], [-3.127, -8.785, 5.5], [4.691, -7.304, 5.826], [0.0, -1.643, 5.826], [-4.69, -7.304, 5.826], [1.564, -7.304, 5.826], [-1.563, -7.304, 5.826], [3.127, -8.972, 7.8], [-1.563, -3.311, 7.8], [1.564, -3.311, 7.8], [0.0, -8.972, 7.8], [-3.126, -8.972, 7.8], [4.69, -7.437, 7.972], [0.0, -1.775, 7.972], [-4.69, -7.437, 7.972], [1.564, -7.437, 7.972], [-1.563, -7.437, 7.972], [3.127, -5.909, 8.168], [6.254, -5.909, 8.168], [-6.254, -5.909, 8.168], [0.0, -5.909, 8.168], [-3.127, -5.909, 8.168], [4.655, -7.621, 10.175], [-0.027, -1.98, 10.153], [-4.69, -7.642, 10.164], [1.599, -7.621, 10.176], [-1.536, -7.641, 10.153], [3.127, -6.099, 10.398], [6.228, -6.096, 10.349], [-6.268, -6.118, 10.346], [0.026, -6.096, 10.349], [-3.113, -6.118, 10.345], [-4.69, -4.615, 10.515], [-1.547, -4.598, 10.502], [1.595, -4.574, 10.537], [-0.016, -10.26, 10.503], [4.659, -4.574, 10.537], [3.126, -6.226, 12.817], [6.204, -6.241, 12.534], [-6.289, -6.257, 12.535], [0.048, -6.241, 12.535], [-3.092, -6.256, 12.534], [-4.691, -4.822, 12.853], [-1.58, -4.788, 12.802], [1.541, -4.69, 12.696], [0.015, -10.451, 12.807], [4.712, -4.691, 12.696], [-3.11, -3.274, 12.751], [-0.01, -3.224, 12.842], [3.127, -3.204, 13.009], [1.544, -8.935, 12.751], [-1.555, -8.885, 12.841], [-10.573, -10.26, 15.098], [-6.58, -7.518, 15.017], [-2.798, -7.517, 15.017], [-6.652, -13.03, 14.978], [-6.616, -10.342, 14.894], [-2.762, -10.341, 14.895], [1.196, -10.259, 15.097], [-2.725, -13.03, 14.978], [-4.689, -6.0, 14.844], [-8.628, -8.848, 15.08], [-4.688, -8.971, 15.31], [-0.749, -8.848, 15.079], [-8.697, -11.679, 14.938], [-4.689, -11.659, 15.263], [-0.68, -11.678, 14.935], [-4.688, -14.422, 14.972], [-4.688, -4.597, 17.004], [-8.587, -7.422, 17.017], [-4.689, -7.407, 17.053], [-0.79, -7.422, 17.017], [-8.605, -10.286, 17.022], [-4.688, -10.302, 17.162], [-0.772, -10.286, 17.022], [-4.688, -13.132, 17.066], [-2.755, -6.028, 17.031], [-6.662, -8.867, 17.052], [-2.714, -8.867, 17.052], [1.176, -8.841, 17.058], [-6.67, -11.688, 17.052], [-2.707, -11.688, 17.051], [-6.622, -6.028, 17.031], [-10.553, -8.84, 17.058], [-10.551, -10.274, 19.043], [-6.643, -7.443, 19.043], [-2.734, -7.443, 19.043], [-6.643, -13.104, 19.043], [-6.643, -10.274, 19.043], [-2.734, -10.274, 19.043], [1.175, -10.274, 19.043], [-2.734, -13.104, 19.043], [-4.688, -6.028, 19.043], [-8.597, -8.858, 19.043], [-4.688, -8.858, 19.043], [-0.78, -8.858, 19.043], [-8.597, -11.689, 19.043], [-4.688, -11.689, 19.043], [-0.78, -11.689, 19.043], [-4.688, -14.52, 19.043], [-4.688, -4.612, 21.035], [-8.597, -7.443, 21.035], [-4.688, -7.443, 21.035], [-0.78, -7.443, 21.035], [-8.597, -10.274, 21.035], [-4.688, -10.274, 21.035], [-0.78, -10.274, 21.035], [-4.688, -13.104, 21.035], [-2.734, -6.028, 21.035], [-6.643, -8.858, 21.035], [-2.734, -8.858, 21.035], [1.175, -8.858, 21.035], [-6.643, -11.689, 21.035], [-2.734, -11.689, 21.035], [-6.643, -6.028, 21.035], [-10.551, -8.858, 21.035]]}, "run_times": ["search of a film's placings with PET-MAD (124 atoms): 93 s on 16 vCPUs (AMD EPYC).", "r²SCAN+rVV10 relaxation of a slab, 5 runs (60 to 124 atoms): 44 to 510 s each on 16 vCPUs (Intel Xeon)."]}